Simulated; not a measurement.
{"formula": "VPt2Au", "space_group": "P4/mmm", "property": "Bader charges", "method": {"name": "r²SCAN, with Bader's analysis of the density", "program": "our DFT code", "known_error": "In our tests on over 100 crystals, our DFT code's and VASP's mean charges of an element differed by 0.01 e in the median, and by about 0.3 e at most, in perchlorates, where our DFT code's match a calculation with all the electrons."}, "notes": ["A Bader charge is not an oxidation state: in a salt it's usually smaller, and in an alloy it also counts how the atoms share the space.", "Our own script averages the atoms' charges, and gives any maximum of the density on a bond between two like atoms of a non-metal or metalloid to those atoms.", "Electrons between the atoms, as in an electride, count as an atom's unless the density has a maximum there.", "The values leave out spin–orbit coupling.", "The remaining notes are on the crystal's structure and ground state.", "A non-collinear magnetic order, of which none was calculated, may be lower.", "r²SCAN can give a metal moments that are too large, or that the real one lacks, and can choose the wrong order."], "caution": "The crystal's structure or ground state is in some doubt; see the notes after the results.", "values": {"mean_charges_e": {"V": 1.29, "Pt": -0.61, "Au": -0.06}, "mean_basin_volumes_Å3": {"V": 9.1, "Pt": 17.7, "Au": 17.0}}, "structure": {"cell": {"a": 2.777, "c": 7.975}, "sites": [["V", "1a", 0, 0, 0], ["Pt", "2h", 0.5, 0.5, 0.2239], ["Au", "1b", 0, 0, 0.5]], "relaxed_in": "r²SCAN", "starting_structure": "a calculated one from the Alexandria database"}, "ground_state": {"method": "r²SCAN", "program": "our DFT code", "energy_above_hull_meV_per_atom": 49, "magnetic_order": "antiferromagnetic"}, "notes_on_the_results": {"notes": ["The remaining notes are on the crystal's structure and ground state.", "In its magnetic order, a distortion strains the crystal by up to 0.5% and shifts atoms by up to 0.03 Å, which is averaged out in the structure that is given."]}, "run_times": {"this_property": ["Our DFT code, r²SCAN single point with Bader charges (16 atoms, 2,304 k-points, spin-polarised): 6.3 min on 32 vCPUs (AMD EPYC)."]}}